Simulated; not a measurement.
{"formula": "MoPt2Cu", "space_group": "Pmmm", "property": "plasma frequency and Fermi velocity", "method": {"name": "r²SCAN", "program": "The DFT code and BoltzTraP2 26.3.1", "known_error": "In our tests on 28 metals, its plasma frequencies missed the measured ones by 13% in the median and were mostly too high, most of all in the magnets Fe and FeSn, at 1.7 and 2.6 times the measured."}, "notes": ["BoltzTraP2 interpolated the bands from 2025 irreducible k-points. The sums over the Fermi surface are at 300 K, without spin–orbit coupling. The plasma frequency is Drude's, unscreened. All electrons are taken to have one mean free path λ, which isn't calculated. Correlations that make electrons heavier are left out.", "These are the figures of the magnetic order that is given, and can change much with that order."], "caution": "The crystal's structure or ground state is in some doubt; see the notes after the results.", "values": {"plasma_frequency_eV": 5.09, "rms_fermi_velocity_1e5_m_per_s": 5.05, "resistivity_times_mean_free_path_1e-16_ohm_m2": 10.7, "lowest_plasma_frequency_eV": 3.82, "highest_plasma_frequency_eV": 6.85, "resistivity_times_mean_free_path_along_best_axis_1e-16_ohm_m2": 6.33, "resistivity_times_mean_free_path_along_worst_axis_1e-16_ohm_m2": 19.2}, "structure": {"cell": {"a": 2.751, "b": 3.859, "c": 5.418}, "sites": [["Mo", "1a", 0, 0, 0], ["Pt", "2t", 0.5, 0.5, 0.2515], ["Cu", "1c", 0, 0, 0.5]], "relaxed_in": "r²SCAN", "starting_structure": "a calculated one from the Alexandria database"}, "ground_state": {"method": "r²SCAN", "program": "dft", "energy_above_hull_meV_per_atom": 66, "magnetic_order": "antiferromagnetic"}, "notes_on_the_results": {"notes": ["The plasma frequency is 6.85 eV along a, 4.04 along b and 3.82 along c, with a root mean square of 5.09. On their own k-mesh, these sums have 0.56 states per eV and atom at the Fermi level.", "The resistivity times λ is 6.33 × 10⁻¹⁶ Ω m² along a, 14.3 along b and 19.2 along c, with a harmonic mean of 10.7.", "The remaining notes are on the crystal's structure and ground state.", "Only some starts reach its moments, and DFT often gives such a metal moments that the real one lacks, so this one's may not be real."]}, "run_times": {"this_property": ["r²SCAN single point with band energies, 11 runs (8 atoms, 1,728 k-points, spin-polarised): from 42 s (bands at 506 k-points) to 2.0 min (bands at 320 k-points) on 16 vCPUs (Intel Xeon), summing to 12 min.", "BoltzTraP2, band interpolation and Boltzmann transport, 4 runs (8 atoms): from 9 s (16 bands, 125 irreducible k-points) to 37 s (18 bands, 2,025 irreducible k-points) on 4 vCPUs (Intel Xeon), summing to 74 s.", "Together these used 3.2 vCPU-hours."]}}